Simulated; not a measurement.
{"formula": "CuV2S4", "space_group": "I4_122", "property": "relaxed structure and ground state", "method": {"name": "AM05", "program": "VASP 6.6.1", "in_general": "The crystal is relaxed with density functional theory in VASP, a plane-wave PAW code, using AM05, a GGA functional, with spin. DFT starts from a learned potential's guess (PET-MAD or PET-OMat) where that lies near the starting structure, and from the starting structure too where the guess goes far. A few collinear magnetic orders are tried wherever a moment survives, and the relaxation keeps the starting symmetry unless such an order lowers it. All this is at 0 K, for perfectly ordered crystals, without zero-point energy, spin–orbit coupling, a Hubbard U or long-range dispersion forces. VASP gives the energies, forces and stresses, and our own optimiser moves the atoms and the cell, with the stress corrected for the finite cutoff.", "caveats": ["The ground state's runs didn't search the filling of the open d or f shell, so a state of lower energy, perhaps with a gap, may have been missed."]}, "structure": {"cell": {"a": 6.84, "c": 9.641}, "sites": [["Cu", "4a", 0, 0, 0], ["V", "8f", 0.515, 0.25, 0.125], ["S", "16g", 0.0057, 0.2393, 0.3809]], "relaxed_in": "AM05", "starting_structure": "a calculated one from the Materials Project", "before_relaxation": {"space_group": "Fd-3m", "origin_choice": 2, "cell": {"a": 9.872}, "sites": [["Cu", "8a", 0.125, 0.125, 0.125], ["V", "16d", 0.5, 0.5, 0.5], ["S", "32e", 0.2561, 0.2561, 0.2561]]}}, "values": {"volume_Å3_per_atom": 16.11, "density_g_per_cm3": 4.32, "band_gap_eV": 0.0, "magnetic_order": "antiferromagnetic", "net_spin_moment_μB_per_formula_unit": 0.0, "largest_atomic_spin_moment_μB": 0.86}, "notes_on_the_results": {"notes": ["Relaxed CuV₂S₄: space group I4_122, 14 atoms in the primitive cell, 16.11 Å³ per atom, 4.32 g/cm³", "The crystal began in space group Fd-3m with 14 atoms in the primitive cell, and lost some of that symmetry.", "Neighbours: Cu has 4 S at 2.18 Å [CuS₄ tetrahedron]. V has 6 S (2 at 2.33, 2 at 2.36 and 2 at 2.41 Å) [VS₆ octahedron, angles 85 to 98°]. S has 1 Cu at 2.18 Å and 3 V (1 at 2.33, 1 at 2.36 and 1 at 2.41 Å). The shortest V–V distance is 3.31 Å and Cu–V 3.92 Å.", "Elemental S couldn't be calculated in AM05, so there is no formation energy.", "Magnetism: antiferromagnetic, with no net moment. Spins are parallel out to 3.31 Å, and opposed in all of the V–V pairs at 3.43 Å and in all at 3.52 Å. The spins form (111) layers 1.1 Å apart, two up and two down. In the usual cubic axes of the undistorted crystal, they are (210) layers. The moments within atomic spheres, whose radii are about 0.4 of each atom's shortest bond and so grow with it, are V ±0.86 μB.", "This is the lowest state found from seven collinear starts. On the structure relaxed from parallel spins, rougher runs with fewer k-points give the states these energies in meV per V, by the share of V–V pairs that are opposed: this order (2/3 at 3.40 Å and 1/3 at 5.89 Å), −21; 2/3 at 3.40 Å and 2/3 at 5.89 Å, −17.3; half at 3.40 Å and half at 5.89 Å (0.4 to 0.9 μB on V), −9.7; 1/3 at 3.40 Å and 2/3 at 5.89 Å (0.6 μB on V), −4.0; no moments, 0. With each relaxed and with the full k-points, this state lies 27 meV per V below the state without moments.", "Band gap (AM05): none, so it is a metal. The density of states at the Fermi level, averaged over about 0.1 eV, is 0.65 per eV per atom."]}, "run_times": {"this_calculation": ["VASP, AM05 single point, 8 runs (14 atoms): from 34 s (5×5×5 k-mesh, light settings) to 3.0 min (5×5×5 k-mesh, spin-polarised, light settings) on 16 vCPUs, summing to 12 min.", "VASP, AM05 single point, 4 runs (28 atoms): from 1.8 min (64 k-points, light settings) to 7.5 min (64 k-points, spin-polarised, light settings) on 32 vCPUs, summing to 19 min.", "The learned potential PET-OMat, finite-difference Hessian to precondition DFT's relaxation, 5 runs: from 10 s (14 atoms) to 14 s (28 atoms) on 4 vCPUs, summing to 59 s.", "VASP, AM05 relaxation, 4 runs (14 atoms, 5×5×5 k-mesh, spin-polarised): from 2.4 min (3 steps) to 14 min (9 steps) on 16 vCPUs (Intel Xeon), summing to 34 min.", "VASP, AM05 relaxation (28 atoms, 75 k-points, spin-polarised, 8 steps): 1.8 h on 32 vCPUs (AMD EPYC).", "VASP, AM05 single point with band energies (28 atoms, 108 k-points, bands at 39 k-points, spin-polarised): 13 min on 32 vCPUs (AMD EPYC).", "Together these used 86 vCPU-hours."]}}